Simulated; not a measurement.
{"formula": "YMgNi2", "space_group": "Amm2", "property": "Bader charges", "method": {"name": "r²SCAN, with Bader's analysis of the density", "program": "our DFT code", "known_error": "In our tests on over 100 crystals, our DFT code's and VASP's mean charges of an element differed by 0.01 e in the median, and by about 0.3 e at most, in perchlorates, where our DFT code's match a calculation with all the electrons."}, "notes": ["Sites are numbered by element in the order of the structure's list, and are given only where an element's atoms differ by 0.05 e or more.", "A Bader charge is not an oxidation state: in a salt it's usually smaller, and in an alloy it also counts how the atoms share the space.", "Our own script averages the atoms' charges, and gives any maximum of the density on a bond between two like atoms of a non-metal or metalloid to those atoms.", "Electrons between the atoms, as in an electride, count as an atom's unless the density has a maximum there."], "structure": {"cell": {"a": 3.828, "b": 3.806, "c": 9.768}, "sites": [["Y", "2a", 0, 0, 0], ["Mg", "2b", 0.5, 0, 0.2898], ["Ni", "2a", 0, 0, 0.7177], ["Ni", "2b", 0.5, 0, 0.5849]], "relaxed_in": "r²SCAN", "starting_structure": "a calculated one from the Alexandria database"}, "values": {"mean_charges_e": {"Y": 1.54, "Mg": 1.47, "Ni": -1.51}, "charges_of_unlike_sites_e": {"Ni1": -1.43, "Ni2": -1.59}, "mean_basin_volumes_Å3": {"Y": 16.1, "Mg": 7.2, "Ni": 23.9}}, "ground_state": {"method": "r²SCAN", "program": "our DFT code", "energy_above_hull_meV_per_atom": 76, "magnetic_order": "none"}, "run_times": {"this_property": ["Our DFT code, r²SCAN single point with Bader charges (4 atoms, 2,940 k-points): 45 s on 4 vCPUs (AMD EPYC)."]}}